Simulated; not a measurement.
{"formula": "C14H12N4", "space_group": "P-1", "property": "relaxed structure and formation energy", "method": {"name": "r²SCAN+rVV10", "program": "dft", "known_error": "On molecular and organic crystals with hydrogen in our tests, none with a Hubbard U, it put 14 formation energies 0.1 eV per atom below their measured enthalpies, and made volumes 5% too small, on average. Its competing phases and elements may have used any of our builds. Put on one zero, their energies agreed within 0.13 meV per atom in nine of ten, but about one magnetic run in fifty ended in another state."}, "notes": ["The hull is built from a list of measured and predicted phases of these elements, in the same method. Most of those were relaxed by a learned potential and then loosely by DFT, which in a few left the potential's cell as it was.", "The formation energy leaves out zero-point energy, which matters with so much hydrogen, and in our tests those of compounds rich in N–H bonds lay 0.06 to 0.19 eV per atom below their measured enthalpies.", "The cohesive energy is relative to free atoms, and not to free molecules.", "An organic compound can lie far above the hull and still keep, since its bonds change only over high barriers.", "The groups are judged by their atoms' distances, and leave out bonds to metals.", "A label such as C1 counts that element's sites, in the structure's order.", "The formation energy is relative to graphite, H₂ molecules and N₂ molecules.", "Our list of phases has no other structure of this formula, so none was compared.", "In a crystal of molecules, the gap in r²SCAN+rVV10 was typically 35 to 45% narrower than by G₀W₀ in our tests."], "values": {"formation_energy_eV_per_atom": 0.018, "energy_above_hull_meV_per_atom": 212, "cohesive_energy_eV_per_atom": 5.15, "band_gap_eV": 2.78, "gap_is_direct": true, "least_direct_gap_eV": 2.78, "density_g_per_cm3": 1.38, "volume_Å3_per_atom": 9.51, "magnetic_order": "none", "covalent_groups_of_non_metals_per_formula_unit": {"C14H12N4": 1}, "dimensions_of_bonding": 0, "is_polar": false, "nearest_neighbours_Å": {"H–N": 1.02, "C–H": 1.08, "C–N": 1.16, "C–C": 1.38}, "neighbours": {"C1, C11 and C13": "1 N at 1.32 to 1.35 Å and 2 C at 1.39 to 1.51 Å", "C2, C3, C5, C9, C10 and C12": "1 H at 1.08 Å and 2 C at 1.38 to 1.41 Å (C–C–C 118 to 119°)", "C4 and C7": "1 H at 1.09 Å, 1 N at 1.33 to 1.34 Å and 1 C at 1.38 to 1.39 Å (N–C–C 123 to 124°)", "C6": "3 C (1 at 1.40, 1 at 1.41 and 1 at 1.46 Å)", "C8": "1 N at 1.16 Å and 1 C at 1.41 Å (N–C–C 180°)", "C14": "2 H at 1.09 Å (108° apart) and 2 C at 1.51 Å (C–C–C 111°)", "H1, H2, H3, H4, H6, H7, H8, H9, H11 and H12": "1 C at 1.08 to 1.09 Å", "H5 and H10": "1 N at 1.02 to 1.03 Å, facing 1 N at 1.81 to 1.94 Å (N–H···N 136 to 153°)", "N1 and N3": "2 C at 1.33 to 1.35 Å (118 to 119° apart)", "N2": "1 C at 1.16 Å", "N4": "2 H at 1.02 and 1.03 Å (122° apart) and 1 C at 1.32 Å"}, "lowest_mixture_of_other_formulas": [{"formula": "NH3", "space_group": "P2_13", "share_of_atoms": 0.533, "formation_energy_eV_per_atom": -0.365, "structure_is_from": "the Materials Project"}, {"formula": "C", "share_of_atoms": 0.467}], "energy_above_that_mixture_meV_per_atom": 212}, "structure": {"cell": {"a": 4.238, "b": 11.594, "c": 11.907, "alpha": 98.08, "beta": 98.97, "gamma": 92.93}, "sites": [["C", "2i", 0.0126, 0.3699, 0.2355], ["C", "2i", 0.0756, 0.1887, 0.7003], ["C", "2i", 0.1671, 0.4556, 0.3256], ["C", "2i", 0.1425, 0.1661, 0.8125], ["C", "2i", 0.1826, 0.1139, 0.6149], ["C", "2i", 0.2053, 0.7233, 0.7434], ["C", "2i", 0.2548, 0.4572, 0.1047], ["C", "2i", 0.2593, 0.7243, 0.63], ["C", "2i", 0.3681, 0.5431, 0.3016], ["C", "2i", 0.3477, 0.0195, 0.645], ["C", "2i", 0.3715, 0.8106, 0.8282], ["C", "2i", 0.4125, 0.545, 0.1882], ["C", "2i", 0.405, 0.0036, 0.7601], ["C", "2i", 0.4105, 0.0961, 0.2022], ["H", "2i", 0.0562, 0.7375, 0.3207], ["H", "2i", 0.0674, 0.2234, 0.8824], ["H", "2i", 0.1296, 0.4522, 0.413], ["H", "2i", 0.1375, 0.1303, 0.5267], ["H", "2i", 0.1889, 0.7528, 0.9557], ["H", "2i", 0.2315, 0.0628, 0.1266], ["H", "2i", 0.2824, 0.4543, 0.0153], ["H", "2i", 0.2855, 0.1332, 0.2706], ["H", "2i", 0.4337, 0.9585, 0.5812], ["H", "2i", 0.4754, 0.876, 1.0011], ["H", "2i", 0.4867, 0.6095, 0.3706], ["H", "2i", 0.4309, 0.388, 0.8339], ["N", "2i", 0.0604, 0.3718, 0.1263], ["N", "2i", 0.3058, 0.7253, 0.5364], ["N", "2i", 0.3036, 0.076, 0.8426], ["N", "2i", 0.3373, 0.818, 0.9376]], "relaxed_in": "r²SCAN+rVV10", "before_relaxation": {"source": "a measured one from the Crystallography Open Database", "space_group": "P-1", "cell": {"a": 4.412, "b": 11.829, "c": 12.053, "alpha": 97.48, "beta": 97.62, "gamma": 93.4}, "sites": [["C", "2i", 0.0016, 0.3653, 0.2377], ["C", "2i", 0.0895, 0.1865, 0.7107], ["C", "2i", 0.1431, 0.4492, 0.3252], ["C", "2i", 0.1629, 0.1631, 0.8192], ["C", "2i", 0.1817, 0.1156, 0.6251], ["C", "2i", 0.2116, 0.7272, 0.7425], ["C", "2i", 0.2478, 0.4535, 0.1111], ["C", "2i", 0.2686, 0.7291, 0.629], ["C", "2i", 0.3376, 0.5353, 0.3015], ["C", "2i", 0.3402, 0.0233, 0.6507], ["C", "2i", 0.3644, 0.8116, 0.8237], ["C", "2i", 0.3913, 0.5379, 0.1923], ["C", "2i", 0.4065, 0.005, 0.7623], ["C", "2i", 0.4222, 0.0956, 0.2056], ["H", "2i", 0.0223, 0.7497, 0.3044], ["H", "2i", 0.0986, 0.2127, 0.8787], ["H", "2i", 0.1048, 0.4466, 0.4005], ["H", "2i", 0.1372, 0.1296, 0.549], ["H", "2i", 0.2043, 0.7677, 0.9543], ["H", "2i", 0.2629, 0.0694, 0.1399], ["H", "2i", 0.2867, 0.4551, 0.0357], ["H", "2i", 0.3183, 0.1272, 0.2694], ["H", "2i", 0.4039, 0.9724, 0.5921], ["H", "2i", 0.4302, 0.8734, 0.9817], ["H", "2i", 0.4341, 0.5925, 0.3604], ["H", "2i", 0.4758, 0.4034, 0.8261], ["N", "2i", 0.0559, 0.3685, 0.1302], ["N", "2i", 0.3122, 0.7294, 0.5374], ["N", "2i", 0.3201, 0.0745, 0.8466], ["N", "2i", 0.329, 0.8183, 0.9321]]}}, "measured": ["Measured at 100 K: a = 4.412 Å, b = 11.829 Å, c = 12.053 Å, α = 97.48°, β = 97.62° and γ = 93.40° (Li et al., RSC Advances, 2020; COD 7239931). The relaxed volume is 7.4% smaller. In the measured cell, the relaxed fractional coordinates put every atom but H within 0.16 Å of its measured place, and every H within 0.30 Å. A measured place of H is often rough, above all where it was found with X-rays, which hardly see H and put it too near the atom that it is bonded to."], "notes_on_the_results": {"notes": ["DFT reaches this structure both by itself and after a learned potential has taken the relaxation's first steps. No distortion of lower symmetry was looked for, except any that an order of spins or orbitals brings, so the crystal may be unstable against one.", "Its volume ends 7% smaller than in the measured structure from which it began. The calculation leaves out thermal and zero-point expansion.", "The strongest bonds, judged by their lengths, form separate C₁₄H₁₂N₄ groups, and the shortest contact between those is H–N at 1.94 Å. Between atoms other than H it is N–N at 2.89 Å.", "No moments survive from a start with parallel spins.", "The band gap is direct, at the zone-boundary point k = (0.5, 0, 0). The conduction bands are as low at the zone-boundary point k = (0.5, −0.5, 0), to within 0.01 eV. Here k is in the reciprocal axes of the conventional cell."]}, "run_times": {"relaxation_and_ground_state": ["The learned potential PET-MAD, first guess at the structure, which DFT may not use (60 atoms): 25 s on 4 vCPUs (Intel Xeon).", "r²SCAN+rVV10 single point, 2 runs (60 atoms, 16 k-points, spin-polarised): 16 to 17 s each on 16 vCPUs (Intel Xeon).", "r²SCAN+rVV10 relaxation, 4 runs (60 atoms): from 15 s (20 k-points, 2 steps) to 47 s (16 k-points, 15 steps) on 16 vCPUs (Intel Xeon), summing to 2.1 min.", "r²SCAN+rVV10 single point with band energies, 2 runs (60 atoms, 20 k-points): 18 s (bands at 29 k-points) and 38 s (bands at 105 k-points) on 16 vCPUs (Intel Xeon).", "Together these used 59 vCPU-minutes."]}}